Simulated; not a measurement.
{"formula": "Mg2Pd3In", "space_group": "P-3m1", "property": "plasma frequency and Fermi velocity", "method": {"name": "r²SCAN", "program": "The DFT code and BoltzTraP2 26.3.1", "known_error": "In our tests on 28 metals, its plasma frequencies missed the measured ones by 13% in the median and were mostly too high, most of all in the magnets Fe and FeSn, at 1.7 and 2.6 times the measured."}, "notes": ["BoltzTraP2 interpolated the bands from 2234 irreducible k-points. The sums over the Fermi surface are at 300 K, without spin–orbit coupling. The plasma frequency is Drude's, unscreened. All electrons are taken to have one mean free path λ, which isn't calculated. Correlations that make electrons heavier are left out."], "values": {"plasma_frequency_eV": 6.72, "rms_fermi_velocity_1e5_m_per_s": 8.94, "resistivity_times_mean_free_path_1e-16_ohm_m2": 10.3, "lowest_plasma_frequency_eV": 6.3, "highest_plasma_frequency_eV": 6.93, "resistivity_times_mean_free_path_along_best_axis_1e-16_ohm_m2": 9.74, "resistivity_times_mean_free_path_along_worst_axis_1e-16_ohm_m2": 11.7}, "structure": {"cell": {"a": 4.519, "c": 11.064}, "sites": [["Mg", "1a", 0, 0, 0], ["Mg", "1b", 0, 0, 0.5], ["Mg", "2d", "1/3", "2/3", 0.1641], ["Pd", "2c", 0, 0, 0.2469], ["Pd", "2d", "1/3", "2/3", 0.4166], ["Pd", "2d", "1/3", "2/3", 0.9184], ["In", "2d", "1/3", "2/3", 0.6679]], "relaxed_in": "r²SCAN", "starting_structure": "a calculated one from the Alexandria database"}, "ground_state": {"method": "r²SCAN", "program": "dft", "energy_above_hull_meV_per_atom": 1, "magnetic_order": "none"}, "notes_on_the_results": {"notes": ["The plasma frequency is 6.93 eV in the ab plane and 6.30 along c, with a root mean square of 6.72. On their own k-mesh, these sums have 0.35 states per eV and atom at the Fermi level.", "The resistivity times λ is 9.74 × 10⁻¹⁶ Ω m² in the ab plane and 11.7 along c, with a harmonic mean of 10.3."]}, "run_times": {"this_property": ["r²SCAN single point with band energies (12 atoms, 243 k-points, bands at 58 k-points): 21 s on 4 vCPUs (AMD EPYC).", "r²SCAN single point with band energies, 10 runs (12 atoms, 243 k-points): from 8 s (bands at 119 k-points) to 26 s (bands at 846 k-points) on 16 vCPUs (AMD EPYC), summing to 3.0 min.", "BoltzTraP2, band interpolation and Boltzmann transport, 5 runs (12 atoms): from 15 s (7 bands, 119 irreducible k-points) to 43 s (7 bands, 2,234 irreducible k-points) on 4 vCPUs (AMD EPYC), summing to 2.0 min.", "Together these used 57 vCPU-minutes."]}}